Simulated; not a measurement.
{"formula": "LiY2Ti2O5S2", "space_group": "Immm", "property": "magnetic ordering temperature, exchange couplings and magnons", "method": {"name": "r²SCAN linear response, with a classical Monte Carlo", "program": "The DFT code and UppASD 6.0.2"}, "notes": ["These values belong to the calculated collinear order, which may well not be the real one, and another order would have others.", "The spins are turned slightly, with all the electrons free to relax, and the energy is mapped on E = −Σ J e·e over pairs of unit vectors, so a positive J favours parallel spins.", "The model leaves out anisotropy, which can hold a collinear order against a small gain.", "The Curie–Weiss temperature is much rougher than an ordering temperature, and can have the wrong sign where couplings compete.", "A coupling's neighbours are the number of such pairs that an atom of its first site has, on average.", "The remaining notes are on the crystal's structure and ground state.", "Without a U, r²SCAN can turn an insulating oxide or halide with moments into a metal."], "caution": "Some of these results are doubtful; see the notes after them.", "structure": {"cell": {"a": 3.839, "b": 3.929, "c": 22.213}, "sites": [["Li", "2a", 0, 0, 0], ["Y", "4j", 0.5, 0, 0.1642], ["Ti", "4j", 0.5, 0, 0.415], ["O", "2d", 0.5, 0, 0.5], ["O", "4i", 0, 0, 0.0925], ["O", "4i", 0, 0, 0.3978], ["S", "4j", 0.5, 0, 0.2957]], "relaxed_in": "r²SCAN", "starting_structure": "a measured one from the Crystallography Open Database"}, "values": {"curie_temperature_K": null, "mean_field_temperature_K": null, "curie_weiss_temperature_K": 213, "model_keeps_the_order": false, "magnon_bandwidth_meV": null, "mean_spins_with_what_they_induce_μB": {"Ti": 0.41}, "chief_couplings": [{"pair": "Ti–Ti", "distance_Å": 3.77, "neighbours": 1, "J_meV": 31.1}, {"pair": "Ti–Ti", "distance_Å": 3.84, "neighbours": 2, "J_meV": 9.0}, {"pair": "Ti–Ti", "distance_Å": 3.93, "neighbours": 2, "J_meV": 17.3}, {"pair": "Ti–Ti", "distance_Å": 5.38, "neighbours": 2, "J_meV": -5.1}, {"pair": "Ti–Ti", "distance_Å": 7.68, "neighbours": 2, "J_meV": -2.1}, {"pair": "Ti–Ti", "distance_Å": 7.86, "neighbours": 2, "J_meV": -6.0}, {"pair": "Ti–Ti", "distance_Å": 8.75, "neighbours": 4, "J_meV": -2.0}, {"pair": "Ti–Ti", "distance_Å": 9.53, "neighbours": 4, "J_meV": 1.4}, {"pair": "Ti–Ti", "distance_Å": 9.53, "neighbours": 4, "J_meV": 0.0}]}, "ground_state": {"method": "r²SCAN", "program": "dft", "energy_above_hull_meV_per_atom": 46, "magnetic_order": "ferromagnetic", "kind_of_order_is_decided_in_this_method": false}, "notes_on_the_results": {"notes": ["An oxide or a halide without a gap is often a false metal, whose couplings can be far from the real crystal's.", "In this calculation it is a metal.", "All of one atom's couplings add up to: Ti +55.0 meV. The model fades them out between 12 and 24 Å, and each sum is of the faded ones, though the chief couplings are given whole.", "Cooled in UppASD, the model ends in a spiral or canted state, 1.6 meV per spin below this order. That gain is 5.5% of the cooled state's energy. In that state the Ti–Ti pairs at 3.84 Å that are parallel in this order have a mean cosine of +0.12, and the Ti–Ti pairs at 7.86 Å that are parallel in this order have a mean cosine of −0.22.", "In a classical Monte Carlo (UppASD) the cooled state orders at 35 K, against 224 K in mean field. Since that state isn't the collinear order that was calculated, neither of its temperatures is given as a value. Couplings from small turns may not hold so far from the calculated order, so they suggest only that turning some spins would lower it. In one direction its order has next to no stiffness, since its layers or chains are hardly coupled or since couplings cancel, and a lone layer or chain of such spins never quite orders. So the Monte Carlo's figure is only an estimate: the temperature at which the order spreads across the finite sample that was simulated, or across one of its layers. Whether and where the real crystal orders would depend on its anisotropy and on quantum fluctuations, which are left out.", "The response is on a k-mesh of 675 points, with a smearing of 0.1 eV.", "A metal's distant couplings converge slowly. In our test on 142 metals of up to 16 atoms, by the force theorem, a k-mesh 1.5 times as fine, with the couplings faded out by 36 Å, changed the mean-field temperature by a median 1%. It changed those stiffnesses and magnon speeds that we would give as values by a median 3%, and one in ten by over 14%, and it reversed the order's stability against small turns in 9 of the metals.", "The remaining notes are on the crystal's structure and ground state.", "The magnetic order is undecided, since the lowest states are too close to rank with confidence. DFT often gives a metal weak moments that the real one lacks, so this one's may not be real.", "The ground state's Fermi level lies about 0.8 eV above a gap of about 1.4 eV, with 1 electron between them for every 12 atoms."]}, "run_times": {"this_property": ["r²SCAN single point (12 atoms, 96 k-points, spin-polarised, light settings): 9 s on 4 vCPUs (AMD EPYC).", "r²SCAN single point with exchange couplings (12 atoms, 675 k-points, spin-polarised): 9.4 min on 8 vCPUs (Intel Xeon).", "UppASD, classical Heisenberg Monte Carlo temperature scan with the model's ground state (2 spins and 698 couplings per cell, supercells of some thousands of spins): 7.8 min on 2 vCPUs (Intel Xeon).", "UppASD, classical Heisenberg Monte Carlo temperature scan with the model's ground state, repeated with runs 16 times as long (2 spins and 698 couplings per cell, supercells of some thousands of spins): 13 min on 16 vCPUs (AMD EPYC).", "Together these used 5.1 vCPU-hours."]}}